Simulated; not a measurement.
{"formula": "CdInCrO4", "space_group": "Imma", "property": "band gap", "method": {"name": "HSE06, without phonons or spin–orbit coupling", "program": "dft", "known_error": "In our tests on 44 magnetic insulators of 3d metals, HSE06 missed the measured gap, mostly an edge of absorption, by 0.7 eV on average, and was usually too wide."}, "notes": ["Whether the gap is direct is judged in the zone of the magnetic cell, which is twice as large as the crystal's primitive cell and folds its bands.", "Excitations within a partly filled d shell can absorb light far below this gap.", "HSE06 with spin–orbit coupling isn't set up here for magnets.", "Spin–orbit coupling, which is left out, may change this gap.", "The remaining notes are on the crystal's structure and ground state.", "r²SCAN+U can choose the wrong magnetic order, or give one to a crystal that really has none."], "values": {"band_gap_eV": 2.88, "gap_type": "indirect", "least_direct_gap_eV": 2.92, "band_gap_with_spin_orbit_eV": null, "sizes_of_the_largest_moments_within_atomic_spheres_μB": {"Cr": 2.51}}, "structure": {"cell": {"a": 6.17, "b": 6.395, "c": 8.973}, "sites": [["Cd", "4e", 0, 0.25, 0.6282], ["In", "4a", 0, 0, 0], ["Cr", "4c", 0.25, 0.25, 0.25], ["O", "8h", 0, 0.0422, 0.2424], ["O", "8i", 0.2308, 0.25, 0.0259]], "relaxed_in": "r²SCAN+U (U = 1 eV on Cr)", "starting_structure": "a calculated one from the Alexandria database"}, "ground_state": {"method": "r²SCAN+U", "program": "dft", "energy_above_hull_meV_per_atom": 30, "band_gap_eV": 1.72, "magnetic_order": "antiferromagnetic"}, "run_times": {"this_property": ["HSE06 single point with band energies (28 atoms, 24 k-points, bands at 5 k-points, spin-polarised): 2.0 min on 16 vCPUs (Intel Xeon)."]}}